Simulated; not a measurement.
{"formula": "Sr2V2O7", "space_group": "P-1", "property": "surface energy and band edges", "of": {"face": "(0 1 0)", "termination": "O, with 2 O at 0.15 Å beneath it as cut"}, "method": {"name": "r²SCAN on a slab, with HSE06 for the band edges that are marked so", "program": "dft", "known_error": "In our tests on ten faces, ionisation energies were on average 0.4 eV off in HSE06 and 0.8 in r²SCAN, and up to 1.1 and 1.7 too low (MgO), and seven faces' affinities 0.3 and 0.4 eV off on average, and up to 0.9 and 1.2; the surface energy is untested."}, "notes": ["The band edges are the crystal's own, and leave out the face's states in the gap.", "The cut parts a slightly buckled plane of atoms, and a face that ends in the whole plane can have very different values.", "The slab is bare and stoichiometric. A learned potential (PET-OMat) chose its cut and starting positions, from which r²SCAN relaxed it, with its middle held. A reconstruction may have been missed.", "The remaining notes are on the crystal's structure and ground state.", "In our tests on thirteen oxides of pentavalent V, the gap in r²SCAN was from 13% narrower than the measured one to 30% wider, and more often wider."], "values": {"surface_energy_J_per_m2": 0.45, "ionisation_energy_eV": 7.76, "electron_affinity_eV": 3.95, "ionisation_energy_hse06_eV": 8.53, "electron_affinity_hse06_eV": 3.48, "gap_at_face_eV": 3.42, "filled_surface_states_above_valence_top_eV": 0.4, "tensile_surface_stress_averaged_over_directions_N_per_m": 0.5, "outer_atoms_move_out_from_slab_middle_A": {"O": 0.04}}, "structure": {"cell": {"a": 7.052, "b": 7.1, "c": 12.979, "alpha": 99.2, "beta": 93.59, "gamma": 90.88}, "sites": [["Sr", "2i", 0.0751, 0.3421, 0.3444], ["Sr", "2i", 0.2472, 0.7336, 0.1535], ["Sr", "2i", 0.3291, 0.2859, 0.6389], ["Sr", "2i", 0.3656, 0.8738, 0.8621], ["V", "2i", 0.158, 0.8189, 0.4173], ["V", "2i", 0.165, 0.196, 0.0891], ["V", "2i", 0.2203, 0.3987, 0.8909], ["V", "2i", 0.4453, 0.8023, 0.6133], ["O", "2i", 0.0089, 0.3266, 0.5455], ["O", "2i", 0.0074, 0.8717, 0.8406], ["O", "2i", 0.0495, 0.971, 0.3506], ["O", "2i", 0.0731, 0.2827, 0.9723], ["O", "2i", 0.0742, 0.4341, 0.7887], ["O", "2i", 0.3003, 0.6748, 0.3406], ["O", "2i", 0.3013, 0.3629, 0.1652], ["O", "2i", 0.3026, 0.6586, 0.6706], ["O", "2i", 0.3043, 0.9363, 0.5305], ["O", "2i", 0.309, 0.0093, 0.0533], ["O", "2i", 0.3133, 0.6032, 0.9576], ["O", "2i", 0.3843, 0.3182, 0.4507], ["O", "2i", 0.3912, 0.2526, 0.8405], ["O", "2i", 0.4586, 0.0338, 0.29]], "relaxed_in": "r²SCAN", "starting_structure": "a calculated one from the Materials Project", "slab": {"atoms": 132, "thickness_A": 21.0, "surface_cell": {"a": 7.05, "b": 12.98, "gamma": 86.4}}}, "ground_state": {"method": "r²SCAN", "program": "dft", "energy_above_hull_meV_per_atom": 0, "magnetic_order": "none"}, "notes_on_the_results": {"notes": ["The cut breaks 15.3 Sr–O (2.56 to 2.97 Å) bonds per nm², besides 2.2 Sr–O (3.34 Å) contacts, for the two new faces together."]}, "run_times": {"this_property": ["The learned potential PET-OMat, first guess at the structure, which DFT may not use (44 atoms): 15 s on 4 vCPUs (AMD EPYC).", "The learned potential PET-OMat, screening and relaxations of candidate slabs, 4 runs: from 3.5 min (at most 128 atoms, 1 face) to 15 min (at most 128 atoms, 8 faces) on 16 vCPUs, summing to 39 min.", "r²SCAN relaxation in a fixed cell, 6 runs (cell with vacuum): from 44 s (44 atoms, 9 k-points, 5 steps) to 2.1 min (132 atoms, 6 k-points, 6 steps) on 16 vCPUs (AMD EPYC), summing to 8.8 min.", "r²SCAN single point, 12 runs: from 11 s (44 atoms, 24 k-points) to 63 s (88 atoms, 9 k-points, cell with vacuum) on 16 vCPUs (AMD EPYC), summing to 6.7 min.", "r²SCAN single point (44 atoms, 4 k-points, cell with vacuum): 34 s on 4 vCPUs (AMD EPYC).", "r²SCAN single point with band energies, 5 runs: from 10 s (44 atoms, 12 k-points, bands at 1 k-point) to 2.6 min (132 atoms, 6 k-points, bands at 17 k-points, cell with vacuum) on 16 vCPUs (AMD EPYC), summing to 7.0 min.", "HSE06 single point with band energies (44 atoms, 12 k-points, bands at 4 k-points): 42 s on 32 vCPUs (AMD EPYC).", "HSE06 single point, 2 runs (88 atoms, 2 k-points, cell with vacuum): 14 min each on 32 vCPUs (AMD EPYC).", "HSE06 single point (44 atoms, 4 k-points, cell with vacuum): 11 min on 16 vCPUs (AMD EPYC).", "Together these used 35 vCPU-hours.", "These runs were for 3 cuts of its faces together."]}}